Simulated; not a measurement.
{"material": "amorphous SiO₂/largely crystalline HfO₂ with an oxide layer of 75% La and 25% Dy", "family": "dipole layers between amorphous silica and largely crystalline hafnia", "design": {"dopant": "La", "codopant": "Dy", "share": 25}, "added_cations_1e14_per_cm2": {"Dy": 1.81, "La": 5.44}, "method": "Learned potentials made this structure. NEP89 quenched the two films, and PET-MAD relaxed them, and then, with every mass set to 25 u, melted the middle of the stack at 5000 K, held it at 3200 K for 4.5 ps, cooled it to 1400 K in 9 ps and then to 100 K, and relaxed it. r²SCAN in our DFT code at 500 eV (PAW, Γ point, dipole correction) then relaxed it for up to 12 steps, towards 0.12 eV/Å. Atoms tagged 0 stayed where the potentials put them, and those tagged 2 moved as one body. The undoped stacks' and crystalline oxides' values were calculated beforehand in our DFT code, with the same PAW files. A threshold shift is the vacuum step of a blank, which is the same stack with a layer of HfO₂, less this stack's. The learned potential is poor for open 4f shells, so it melted Y in place of Dy, and only the DFT relaxation tells the two apart. There Dy is trivalent, with its 4f electrons held in the core, so their levels are left out of the gap.", "check_against_measurements": "This method missed its check: for six elements, differences between mean shifts were 0.32 V off, where 0.25 was allowed and predicting no change gives 0.44. That supports a large change's direction, and not its size. The other quantities are unchecked. Measured with Dy alone, in other stacks: about −0.25 V from a 1 nm cap, of which an unknown share reached the interface (Van Elshocht et al., Journal of Vacuum Science and Technology B 27, 209, 2009).", "limits": "There is no silicon channel, gate metal or fixed charge, and the layer was put at the interface by hand. The potentials have no explicit long-range electrostatics. PET-MAD's energies favour large dipoles more than r²SCAN's do, so it probably exaggerates differences between layers. The slab's free faces can set its gap. The melt's height is fixed by an assumed volume for each oxide, which the added thickness mostly repeats.", "note": "This is one small glass. Its step scatters from glass to glass by 0.6 to 1.2 V, depending on the layer, so only the mean of many is a prediction. A state's shares are as our DFT code divides it among the atoms, and another division would give other shares.", "caution": "Some of these results are doubtful; see the notes after them.", "zero_of_the_shifts": "The blank only adds HfO₂ to HfO₂, which should shift nothing, yet its vacuum step lies 0.26 ± 0.05 V from that of the stack with no layer, for an unknown cause. So the zero of these shifts is unsure by about that much, and those from the blank were mostly more negative than the measured ones.", "threshold_shift_of_all_cells_V": {"mean": -0.62, "standard_error": 0.06, "cells": 127, "mean_from_the_stack_with_no_layer": -0.359}, "r2SCAN": {"vacuum_step_hafnia_less_silica_eV": -0.638, "slab_gap_eV": 3.937, "highest_filled_state_shares": {"O": 0.93, "Si": 0.0, "Hf": 0.02, "La": 0.04, "Dy": 0.0}, "lowest_empty_state_shares": {"O": 0.43, "Si": 0.02, "Hf": 0.52, "La": 0.03, "Dy": 0.0}, "threshold_shift_V": -0.657, "largest_force_left_eV_per_angstrom": 0.098, "dopants": {"Dy": {"effective_coordination_number": 4.48, "oxygen_bond_angstrom": 2.185, "share_of_its_oxygens_on_Si": 0.56, "share_of_its_oxygens_on_Hf": 0.33}, "La": {"effective_coordination_number": 5.1, "oxygen_bond_angstrom": 2.403, "share_of_its_oxygens_on_Si": 0.42, "share_of_its_oxygens_on_Hf": 0.54}}, "Si_O_Si_bridges": 42, "oxygens_on_one_Si": 12, "O_O_bonds": 0}, "structure_from_the_learned_potentials": {"cell_angstrom": [10.5, 10.5, 30.0], "elements": "O O Si O O O O Si O O O Si O O O Si O Si Si O O O O O O O Si O Si Si O O O Si O O Si O Si O Si O O O O Si O O Si O Si O O O O Si O O Si O O Si Si O O Si Si O Si Si O O O O Hf O O O O O O O O O Hf Hf O Hf Hf O O Hf O Hf O O O Hf O Hf Hf O O O O O O Hf Hf O O O Hf Hf O O Hf O Hf O O Hf O O O Hf O O O O Hf Hf O Hf O O O Hf O O O O Hf Hf O La La Dy O O La Dy La La O O O O La O O O O O", "tags": "10001001100001100100101100100110101011111001100111110011100001001111001122121112221222121112211211212121222122111212121122221221111222112111212111111111111111111111", "positions_angstrom": [[6.327, 9.109, 10.182], [10.329, 9.98, 5.692], [3.38, 1.358, 6.395], [6.757, 5.049, 8.589], [0.972, 9.253, 9.976], [6.169, 8.656, 5.892], [4.841, 9.188, 8.074], [2.324, 0.195, 13.57], [5.789, 4.615, 13.623], [3.032, 5.545, 5.467], [8.821, 7.913, 5.768], [7.364, 7.682, 6.435], [7.902, 3.769, 6.62], [8.284, 7.42, 10.539], [3.049, 2.278, 10.705], [0.332, 0.782, 6.51], [10.494, 8.426, 7.8], [4.072, 2.121, 9.434], [10.331, 9.633, 8.889], [9.469, 2.91, 8.616], [9.513, 2.564, 11.279], [4.723, 3.605, 9.216], [5.714, 5.151, 11.039], [5.118, 0.889, 9.784], [10.488, 4.592, 6.912], [1.016, 7.548, 5.501], [8.823, 3.342, 10.048], [3.54, 8.05, 6.129], [9.413, 3.357, 7.055], [6.169, 5.736, 12.523], [8.827, 8.63, 13.807], [0.295, 0.471, 8.114], [8.955, 0.551, 12.832], [10.304, 8.426, 6.17], [2.539, 1.837, 13.531], [1.853, 0.997, 6.075], [2.159, 9.223, 11.066], [7.792, 5.846, 12.521], [3.276, 2.679, 12.303], [9.882, 2.811, 13.97], [8.299, 10.12, 14.048], [9.912, 2.078, 6.188], [6.963, 6.157, 6.132], [7.204, 3.04, 10.106], [1.053, 4.776, 9.428], [3.625, 4.202, 6.233], [1.872, 6.428, 7.632], [2.158, 7.891, 11.942], [7.72, 8.478, 9.503], [3.743, 9.301, 10.498], [6.116, 4.208, 9.8], [1.921, 10.499, 11.992], [3.558, 1.579, 8.002], [3.666, 2.724, 5.543], [7.487, 2.718, 13.053], [4.974, 9.797, 9.542], [1.093, 10.251, 14.472], [4.324, 0.111, 5.928], [2.386, 6.914, 6.149], [5.187, 4.408, 6.6], [7.48, 7.823, 8.035], [8.878, 6.147, 11.363], [4.714, 9.126, 6.473], [2.556, 3.998, 7.456], [10.337, 6.388, 11.961], [9.009, 2.158, 12.78], [5.97, 2.994, 13.572], [6.692, 10.158, 13.874], [6.7, 4.818, 6.978], [1.29, 4.928, 7.868], [8.931, 4.932, 10.296], [8.805, 9.696, 9.412], [6.399, 5.734, 24.469], [1.149, 8.488, 22.708], [2.949, 3.665, 18.749], [1.141, 5.76, 22.517], [2.589, 6.662, 16.943], [4.296, 2.139, 19.15], [0.889, 5.872, 14.894], [4.653, 8.49, 22.696], [4.651, 0.515, 22.512], [6.399, 0.484, 24.464], [8.165, 7.231, 18.828], [2.896, 5.735, 24.463], [9.902, 9.608, 23.006], [8.147, 1.771, 24.101], [2.907, 4.613, 20.801], [8.148, 7.02, 24.098], [0.981, 0.694, 20.328], [5.077, 9.999, 18.66], [1.24, 4.862, 18.717], [4.649, 1.773, 24.095], [4.648, 3.238, 22.706], [4.75, 0.565, 20.319], [6.42, 4.604, 20.876], [9.899, 8.173, 24.533], [3.718, 9.984, 13.885], [8.135, 0.635, 20.437], [6.397, 8.175, 24.52], [4.64, 6.085, 20.362], [4.649, 7.025, 24.09], [8.145, 9.822, 18.909], [6.397, 2.925, 24.53], [5.81, 2.394, 15.028], [1.145, 3.236, 22.705], [9.896, 5.731, 24.469], [8.155, 8.485, 22.708], [9.751, 8.493, 19.344], [9.894, 4.355, 22.998], [9.895, 2.923, 24.526], [6.462, 7.101, 20.753], [9.98, 4.598, 20.747], [8.19, 5.807, 20.391], [2.895, 4.356, 22.998], [9.848, 9.862, 20.936], [2.902, 8.174, 24.52], [0.708, 6.34, 16.929], [9.902, 0.482, 24.478], [10.157, 3.444, 18.73], [2.868, 3.114, 16.836], [2.896, 2.924, 24.526], [2.902, 9.607, 22.995], [8.154, 0.509, 22.52], [4.65, 5.76, 22.513], [9.834, 7.132, 20.824], [1.147, 1.771, 24.098], [2.903, 0.483, 24.462], [0.782, 7.315, 18.815], [2.91, 7.165, 20.43], [6.375, 9.785, 20.889], [6.266, 3.356, 19.163], [6.399, 4.356, 23.0], [8.145, 3.232, 22.706], [1.146, 7.022, 24.097], [9.632, 1.844, 20.091], [8.15, 4.222, 18.923], [8.146, 5.759, 22.517], [1.191, 6.048, 20.438], [6.506, 1.821, 20.461], [2.869, 10.325, 20.685], [1.144, 0.513, 22.517], [0.672, 9.963, 18.793], [6.405, 9.608, 22.995], [6.498, 8.452, 19.265], [2.637, 10.443, 16.87], [1.946, 5.704, 11.19], [4.455, 1.246, 16.665], [0.363, 10.458, 16.576], [8.765, 0.326, 15.452], [5.399, 7.096, 12.769], [8.232, 2.566, 15.994], [5.3, 9.183, 12.722], [1.283, 3.685, 15.034], [2.944, 8.504, 18.232], [6.607, 2.25, 17.576], [4.747, 4.69, 18.822], [10.126, 4.476, 16.849], [4.876, 2.444, 12.484], [0.374, 7.901, 13.928], [0.061, 8.202, 16.42], [1.503, 2.375, 19.422], [4.966, 7.342, 18.72], [10.055, 1.947, 17.332], [2.676, 4.126, 12.646]]}, "structure_after_r2SCAN": {"cell_angstrom": [10.5, 10.5, 30.0], "elements": "O O Si O O O O Si O O O Si O O O Si O Si Si O O O O O O O Si O Si Si O O O Si O O Si O Si O Si O O O O Si O O Si O Si O O O O Si O O Si O O Si Si O O Si Si O Si Si O O O O Hf O O O O O O O O O Hf Hf O Hf Hf O O Hf O Hf O O O Hf O Hf Hf O O O O O O Hf Hf O O O Hf Hf O O Hf O Hf O O Hf O O O Hf O O O O Hf Hf O Hf O O O Hf O O O O Hf Hf O La La Dy O O La Dy La La O O O O La O O O O O", "tags": "10001001100001100100101100100110101011111001100111110011100001001111001122121112221222121112211211212121222122111212121122221221111222112111212111111111111111111111", "positions_angstrom": [[6.34, 9.057, 10.186], [10.329, 9.98, 5.692], [3.38, 1.358, 6.395], [6.757, 5.049, 8.589], [1.003, 9.248, 9.937], [6.169, 8.656, 5.892], [4.841, 9.188, 8.074], [2.438, 0.045, 13.545], [5.891, 4.451, 13.642], [3.032, 5.545, 5.467], [8.821, 7.913, 5.768], [7.364, 7.682, 6.435], [7.902, 3.769, 6.62], [8.302, 7.373, 10.542], [3.147, 2.156, 10.72], [0.332, 0.782, 6.51], [10.494, 8.426, 7.8], [4.132, 2.09, 9.418], [10.331, 9.633, 8.889], [9.469, 2.91, 8.616], [9.57, 2.493, 11.238], [4.723, 3.605, 9.216], [5.77, 5.099, 11.063], [5.222, 0.883, 9.697], [10.488, 4.592, 6.912], [1.016, 7.548, 5.501], [8.839, 3.306, 10.057], [3.54, 8.05, 6.129], [9.413, 3.357, 7.055], [6.223, 5.615, 12.573], [8.995, 8.48, 13.734], [0.295, 0.471, 8.114], [9.059, 0.412, 12.747], [10.304, 8.426, 6.17], [2.741, 1.671, 13.52], [1.853, 0.997, 6.075], [2.194, 9.152, 11.017], [7.84, 5.773, 12.552], [3.451, 2.544, 12.302], [10.102, 2.615, 13.906], [8.445, 9.964, 13.975], [9.912, 2.078, 6.188], [6.963, 6.157, 6.132], [7.219, 3.005, 10.09], [1.054, 4.739, 9.418], [3.625, 4.202, 6.233], [1.872, 6.428, 7.632], [2.246, 7.764, 11.802], [7.743, 8.441, 9.513], [3.772, 9.344, 10.477], [6.14, 4.184, 9.8], [1.913, 10.366, 12.01], [3.558, 1.579, 8.002], [3.666, 2.724, 5.543], [7.658, 2.606, 13.1], [5.014, 9.794, 9.534], [1.235, 10.124, 14.489], [4.324, 0.111, 5.928], [2.386, 6.914, 6.149], [5.187, 4.408, 6.6], [7.48, 7.823, 8.035], [8.896, 6.103, 11.38], [4.714, 9.126, 6.473], [2.556, 3.998, 7.456], [10.362, 6.325, 11.968], [9.155, 2.017, 12.746], [6.118, 2.838, 13.568], [6.833, 9.973, 13.823], [6.7, 4.818, 6.978], [1.29, 4.928, 7.868], [8.941, 4.892, 10.312], [8.81, 9.673, 9.422], [6.583, 5.448, 24.421], [1.333, 8.202, 22.66], [3.127, 3.383, 18.706], [1.325, 5.475, 22.469], [2.741, 6.359, 16.903], [4.474, 1.862, 19.121], [1.018, 5.677, 14.841], [4.837, 8.204, 22.649], [4.836, 0.229, 22.464], [6.584, 0.198, 24.416], [8.354, 6.926, 18.775], [3.081, 5.45, 24.415], [10.086, 9.322, 22.958], [8.332, 1.485, 24.053], [3.093, 4.325, 20.752], [8.332, 6.734, 24.051], [1.168, 0.404, 20.291], [5.266, 9.726, 18.599], [1.416, 4.575, 18.687], [4.833, 1.487, 24.047], [4.832, 2.953, 22.658], [4.941, 0.274, 20.264], [6.6, 4.318, 20.828], [10.083, 7.887, 24.485], [3.819, 9.786, 13.793], [8.325, 0.34, 20.394], [6.581, 7.89, 24.472], [4.828, 5.798, 20.315], [4.833, 6.739, 24.042], [8.334, 9.539, 18.856], [6.581, 2.639, 24.482], [5.927, 2.181, 14.99], [1.329, 2.95, 22.658], [10.08, 5.445, 24.421], [8.339, 8.199, 22.66], [9.934, 8.2, 19.293], [10.078, 4.069, 22.951], [10.08, 2.637, 24.478], [6.658, 6.819, 20.7], [10.163, 4.307, 20.711], [8.372, 5.52, 20.342], [3.08, 4.07, 22.951], [10.032, 9.569, 20.886], [3.086, 7.889, 24.472], [0.863, 6.081, 16.893], [10.086, 0.197, 24.43], [10.342, 3.16, 18.724], [3.04, 2.83, 16.796], [3.081, 2.638, 24.478], [3.086, 9.322, 22.947], [8.339, 0.223, 22.473], [4.834, 5.474, 22.465], [10.01, 6.846, 20.775], [1.331, 1.486, 24.05], [3.088, 0.198, 24.414], [0.973, 7.033, 18.779], [3.094, 6.871, 20.399], [6.562, 9.489, 20.832], [6.438, 3.065, 19.124], [6.583, 4.071, 22.952], [8.33, 2.946, 22.658], [1.33, 6.736, 24.049], [9.818, 1.556, 20.069], [8.332, 3.927, 18.876], [8.33, 5.474, 22.469], [1.382, 5.763, 20.399], [6.698, 1.524, 20.405], [3.056, 10.045, 20.626], [1.329, 0.227, 22.469], [0.859, 9.681, 18.759], [6.59, 9.322, 22.947], [6.686, 8.159, 19.205], [2.799, 10.167, 16.842], [1.93, 5.529, 11.255], [4.631, 0.956, 16.634], [0.525, 10.235, 16.584], [8.93, 0.149, 15.378], [5.457, 6.968, 12.857], [8.406, 2.384, 15.976], [5.43, 9.037, 12.653], [1.496, 3.481, 15.015], [3.118, 8.226, 18.196], [6.781, 1.98, 17.529], [4.928, 4.405, 18.778], [10.325, 4.197, 16.806], [5.054, 2.309, 12.428], [0.53, 7.744, 13.941], [0.213, 7.97, 16.413], [1.684, 2.083, 19.379], [5.146, 7.057, 18.687], [10.184, 1.678, 17.328], [2.859, 3.985, 12.673]]}, "notes_on_the_results": {"known_limit": "Where our DFT code holds a lanthanide's 4f shell in the core, it uses pslibrary's PAW files with an added f projector. That projector was set by agreement with VASP, so a repeat in VASP isn't wholly independent. "}, "run_times": ["melt and quench of 2 cells with the learned potential PET-MAD, 64 runs (164 atoms): 2,838 to 6,521 s each on 4 vCPUs (AMD EPYC, Intel Xeon).", "r²SCAN relaxation in our DFT code, 127 runs (164 atoms): 148 to 838 s each on 16 vCPUs (AMD EPYC, Intel Xeon).", "HSE06 single point in our DFT code, 4 runs (164 atoms): 502 to 893 s each on 16 vCPUs (AMD EPYC, Intel Xeon)."]}